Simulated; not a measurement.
{"film": "amorphous Ga–Zn oxide (Ga:Zn = 5:1)", "defect": "one H in an oxygen vacancy", "method": "Plane-wave PAW DFT in VASP 6.6.1, with the potentials In_d, Ga_d_GW, Zn, O and H, at 450 eV, in a periodic amorphous cell of about 72 metal atoms, made self-consistent at the one k-point (¼, ¼, ¼). Each run begins with a rough one in PBEsol, which in a charged cell gives a BRMIX warning, as it starts from neutral atoms. Every run is a single point at a structure that r²SCAN relaxed in our DFT code, in a cell that a learned potential had quenched. A defect's structure is a minimum from a search about one site. It needn't be the lowest there, nor its charge the stable one. The cell has one defect for about 100 O, and a uniform background cancels any charge. Its O are matched to the perfect film's by the least movement, which also names any vacant site, and a distance from the defect is from the nearest of that site and its H. r²SCAN and LAK are meta-GGAs, and HSE06 is a screened hybrid. A shift is a core electron's binding energy, as XPS sees it, less its element's mean in the perfect cell. An initial-state shift has no hole, and is that of the depth of r²SCAN's 1s level, for the metals too. A shift with the hole comes from the cost in total energy of taking an electron from one atom's O 1s, In 3d, Ga 2p or Zn 2p shell and out of the cell, while the valence electrons relax, without spin, and the atoms and the other core electrons are held. That cost less the 1s level's depth is set against its mean over eight O, or two atoms of that metal, drawn at random from the perfect cell, and the difference is added to the initial-state shift. A defect's cell is aligned with the perfect one on the levels of the half of the atoms that lie furthest from the defect. The atoms described are any hydroxyl's O, the nearest metal to any H on metal and, where electrons are trapped, the nearby metal or pair of metals whose spheres gain most s electrons in r²SCAN. Beside an H, those must also match the metals that hold the electrons in our DFT code. If that leaves no O or no metal, the most changed one is added, which is that within 4 Å whose 1s level the defect moves most, up or down. In, Ga and Zn count as bonded to O within 2.65, 2.35 and 2.5 Å, and to H within 2.45, 2.2 and 2.25, and H to O within 1.3.", "film's_making": "The film is modelled by 8 cubic, periodic and stoichiometric cells of 174 atoms, with no surface and no hydrogen of their own. A learned potential cooled each from a melt, at 10 K/ps from 1,900 to 700 K, at no pressure. r²SCAN relaxed the cells to zero pressure, though a cube keeps a shear stress of about 1 GPa, and aged them: it put a vacancy (neutral, and +2) or a proton at each O, or a hydride beside each metal atom, relaxed, undid that and relaxed again, and kept any form that was over 0.04 eV lower with no O–O or metal–metal bond. A wider search can still find lower ones. A sputtered or ALD film isn't made so, and its structure may differ.", "known_errors": "An initial-state shift can have the wrong sign beside a defect: in our first 450 or so defects, r²SCAN's hole added 0.4 to 1.0 eV at a hydroxyl, and took 0.3 to 1.0 eV from a metal with trapped electrons, 0.2 ± 0.1 from a hydride's metal and 0.1 ± 0.2 from an O beside a vacancy. Beside a charged defect that was alone, with no free carriers, the shifts would be roughly 0.2 eV higher for each positive charge and lower for each negative one, which can be 100% of them, and that isn't added. The few drawn atoms leave the zero of the shifts with a hole unsure by about 0.04 eV, or 8% of a shift of 0.5 eV. In five defects' cells, a cutoff of 600 eV or four k-points moved r²SCAN's shifts by at most 0.01 eV, or 2% of their mean size. Between gases, such shifts were within about 5% of those of PySCF with all electrons, though each metal had only two or three gases. No larger cell was tried, and no second code has repeated a film.", "lab_check": "Against hydroxyls' measured O 1s shifts in eight crystalline hydroxides and oxyhydroxides, r²SCAN's were 14% (0.16 eV) off on average, mostly too small, which passes our bar of 25%. LAK's and HSE06's were 12% off. In amorphous InGaZnO₄, ZnGa₂O₄ and ZnAl₂O₄, seven separations of O 1s from a metal's line, less the same in that metal's own oxide, were 92% (0.23 eV) off in r²SCAN, which misses that bar, though the sources themselves scatter by 0.1 to 0.3 eV. The shifts of metal–metal bonds in GaSe and InSe had the right sign and were 33% too small, but are too few for a test. No shift at a vacancy or a hydride was checked.", "series": "XPS shifts: single H atoms in oxygen vacancies in amorphous Ga–Zn oxide (Ga:Zn = 5:1)", "cell": {"name": "cell 8, site 133", "atoms_with_no_defect": "Ga60 Zn12 O102", "side_Å": 12.8, "film's_density_g/cm³": 5.2}, "charge": "+1", "hydrogen_is": "H on metal", "metals_about_the_vacant_site_in_the_perfect_film": "Ga3", "atoms_within_4_Å_of_the_defect_or_described_below,_by_their_numbers_in_this_cell,_xyz_in_Å": "the vacant site: -2.67 1.27 2.56; H 173: 0.00 0.00 0.00; O 125: -2.60 1.01 3.90; Ga 51: 1.31 -0.34 0.78; O 139: -1.17 1.21 1.66; Ga 23: -1.49 2.58 3.04; Ga 25: -1.93 -0.46 1.58; Ga 4: -4.46 0.96 4.08; O 116: -3.60 -0.37 0.77; Ga 37: -0.71 2.50 0.29; O 78: 1.29 -2.23 0.72; Ga 20: -0.17 -2.69 -0.39; O 167: 2.70 0.47 -0.11; O 106: -1.57 -2.15 0.75; O 122: -0.15 -1.88 -2.08; Ga 2: -1.42 -0.30 4.61; O 140: -5.58 1.22 2.66; O 171: -1.57 -1.41 3.16; O 84: -2.35 3.64 4.38; O 154: 1.40 0.76 -2.63; O 93: 1.79 0.00 2.55; O 153: -0.97 3.78 1.63; O 170: 1.47 2.45 1.48; O 75: 0.44 3.02 -1.07; Ga 8: -5.37 0.05 1.25; O 94: 0.09 2.50 3.99; O 141: -2.36 2.31 -0.60; Ga 52: 1.00 -0.93 -3.20; Zn 70: -3.70 1.02 -0.83; O 114: -4.64 2.30 5.32; Ga 40: 0.30 2.38 -2.81; O 101: -4.75 -0.72 4.88; Ga 31: -2.94 2.78 5.95; O 110: -5.40 3.94 3.00; O 87: -5.46 1.60 -0.09; Ga 48: 3.05 2.40 0.49; Ga 43: 1.54 1.71 3.17; O 172: 0.24 0.23 5.09", "atoms": [{"line": "O 1s of atom 114", "is": "the most changed O within 4 Å", "neighbours_(and_how_many_O_each_metal_has)": "Ga at 1.83 Å (4 O), Ga at 1.88 Å (4 O), Ga at 1.90 Å (4 O)", "from_the_defect_Å": 3.55, "in_the_perfect_film": "Ga at 1.84 Å (4 O), Ga at 1.88 Å (5 O), Ga at 1.93 Å (5 O)", "moved_from_there_Å": 0.17, "initial-state_shift_in_r²SCAN_eV": 0.56, "of_which_the_change_from_the_perfect_film_eV": 0.86, "shift_with_the_hole_eV": {"r²SCAN": 0.66, "LAK": 0.67, "HSE06": 0.7}}, {"line": "Ga 2p of atom 51", "is": "the nearest metal to an H on metal", "neighbours": "O at 1.83, 1.87 and 1.89 Å; H at 1.56 Å; nearest metal Ga at 3.01 Å", "from_the_defect_Å": 1.56, "in_the_perfect_film": "O at 1.83, 1.85, 1.86 and 1.89 Å; nearest metal Ga at 3.03 Å", "moved_from_there_Å": 0.24, "initial-state_shift_in_r²SCAN_eV": 0.19, "of_which_the_change_from_the_perfect_film_eV": -0.01, "shift_with_the_hole_eV": {"r²SCAN": 0.03, "LAK": 0.08, "HSE06": 0.02}}], "other_atoms_within_4_Å": {"columns": "the atom (and its neighbours), its distance from the defect in Å, its initial-state shift in r²SCAN, and the change in that from the perfect film, in eV", "rows": ["O 125 (Ga3, was Ga4) 1.37 0.63 0.80", "O 139 (Ga3) 1.75 0.31 -0.50", "Ga 23 (5 O, was 4 O) 1.83 0.27 0.23", "Ga 25 (4 O, was 5 O) 2.12 0.72 0.33", "Ga 4 (4 O, was 5 O) 2.37 0.76 0.50", "O 116 (Ga2Zn2) 2.60 0.78 0.38", "Ga 37 (4 O) 2.61 0.17 -0.04", "O 78 (Ga3) 2.68 0.37 -0.03", "Ga 20 (4 O) 2.73 0.20 0.14", "O 167 (Ga4) 2.74 -0.06 0.07", "O 106 (Ga3, was Ga3Zn) 2.77 0.51 0.43", "O 122 (Ga3) 2.81 0.56 0.02", "Ga 2 (4 O) 2.86 0.52 0.34", "O 140 (Ga3) 2.92 0.80 0.49", "O 171 (Ga3) 2.95 0.51 -0.08", "O 84 (Ga3) 3.00 0.33 0.18", "O 154 (Ga3) 3.07 0.08 0.01", "O 93 (Ga3) 3.12 0.32 0.25", "O 153 (Ga2Zn2, was Ga2Zn) 3.17 -0.33 -0.17", "O 170 (Ga2Zn) 3.22 -0.10 0.22", "O 75 (Ga3) 3.23 -0.18 -0.24", "Ga 8 (5 O) 3.24 0.41 0.25", "O 94 (Ga3) 3.34 -0.05 -0.02", "O 141 (Ga2Zn) 3.34 0.06 0.01", "Ga 52 (4 O) 3.48 0.12 0.04", "Zn 70 (4 O) 3.55 0.51 0.11", "Ga 40 (4 O, was 5 O) 3.69 -0.12 0.00", "O 101 (Ga3) 3.70 1.19 0.81", "Ga 31 (4 O, was 5 O) 3.73 0.29 0.43", "O 110 (Ga3) 3.85 -0.15 0.20", "O 87 (Ga2Zn) 3.86 -0.16 0.10", "Ga 48 (5 O) 3.91 0.10 0.03", "Ga 43 (4 O) 3.92 0.07 0.14", "O 172 (Ga3) 4.00 -0.15 0.06"]}, "initial-state_shifts_in_r²SCAN_of_the_cell's_101_O": {"mean_change_from_the_perfect_film_of_the_22_within_4_Å_eV": 0.18, "greatest_eV": {"here": 1.19, "at_the_same_sites_in_the_perfect_film": 0.89}, "number_over_+0.8_eV": {"here": 3, "at_the_same_sites_in_the_perfect_film": 2}}, "rough_addition_to_the_shifts_beside_the_defect_if_it_were_alone,_with_no_background_or_free_carriers,_as_a_point_charge_in_the_film's_calculated_static_permittivity_eV": 0.24, "mean_seconds_for_one_hole_on_16_vCPUs,_with_the_last_two_starting_from_r²SCAN's_orbitals": {"the start in PBEsol": 330, "r²SCAN": 346, "LAK": 327, "HSE06": 3572}, "run_times": ["r²SCAN ground state, with core levels and field gradients, in VASP, 2 runs (174 atoms): 581 to 838 s each on 16 vCPUs (AMD EPYC, Intel Xeon).", "single points with a core hole in r²SCAN, then LAK, then HSE06, in VASP, 2 runs (174 atoms): 3,957 to 5,198 s each on 16 vCPUs (AMD EPYC, Intel Xeon).", "LAK ground state, with core levels and field gradients, in VASP (174 atoms): 688 s on 16 vCPUs (AMD EPYC).", "HSE06 ground state, with core levels and field gradients, in VASP (174 atoms): 2,122 s on 16 vCPUs (Intel Xeon)."]}